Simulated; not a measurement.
{"step": "CHC* → C2* + H*", "face": "tetragonal MoSi₂(110)", "about": "Part of a network of reactions for the thermal atomic layer deposition of MoSi2 on itself. The slab was cut from the crystal at rev-vdW-DF2's lattice (a = 3.215, c = 7.867 Å), and is 6.8 Å thick, with its lowest 50% of atoms held and Mo and Si outermost. In rev-vdW-DF2 its surface energy is 8% above that of the lowest face that was tried, (112), at chemical potentials midway between those of the film's equilibria with its two neighbouring solids. In rev-vdW-DF2's tests of this slab with Cl, CO and an adatom, a finer k-mesh than the energies' moved an energy of adsorption by up to 0.005 eV (0.2%), a wider cell (where the site was the same) by 0.007 eV (0.3%), and more held layers by 0.04 eV (2.1%), where the percentages are of those energies' mean size. The film is taken to be this form of the crystal, though it may grow in another, or be amorphous.", "method": "Plane-wave PAW DFT in our DFT code. rev-vdW-DF2 made the structures and vibrations, from starts that learned potentials proposed, and r²SCAN+rVV10, optB88-vdW and RPBE are single points on those structures. optB88-vdW is close kin to rev-vdW-DF2, so their agreement shows little, and RPBE has no dispersion, so it binds large fragments too weakly. A star marks what is adsorbed. Each fragment is alone in its cell on a clean face, where a film that grows is crowded and rough. Energies are electronic, with no zero-point energy unless they say so. The slab is Mo28Si56, with its lowest 42 atoms held, in a cell of 1.25 nm² by 22.5 Å, with a dipole correction. Its k-mesh is 2×2 shifted for structures and 3×3 for energies, which are extrapolated from a Gaussian smearing of 0.2 eV. Each energy had a search for lower electronic states. rev-vdW-DF2's also tested for a magnet, and the other methods have spin only where it found one. Wavenumbers are with the slab held still, so by the reduced mass the stretch of a bond to one of its atoms is too low, by up to about half where that atom is much the lighter. Reactants and products are each at their lowest found, and apart, from runs that aren't among those timed here. Atoms count as bonded within 1.22 times the sum of their covalent radii plus 0.1 Å, and hollows of different stacking aren't told apart.", "search": "The learned potential PET-MAD began 18 scans and 40 guesses with the bonds half made, and refined the lowest, which it also tried at 24 other places. Another learned potential climbed from 32 copies of the lowest tops. DFT tried 1 of the lowest paths, and a lower one may exist. Moves between sites and conformers are taken to be faster than the step. One calculator jumped between all these structures, which is the likely cause of any warning on its trajectory's energy.", "known_errors": ["Against 15 barriers of small molecules on Ru, Rh, Ir and NiAl, derived from measurements (three are those of functionals that match molecular beams, one of them RPBE), the mean absolute error was 0.41 eV (46% of the mean size) in rev-vdW-DF2, 0.50 (55%) in r²SCAN+rVV10, 0.35 (39%) in optB88-vdW and 0.16 (18%) in RPBE. On average rev-vdW-DF2 put the 7 from the gas 0.56 eV (77%) too low, the 5 splittings on the surface 0.29 eV (31%) too low and the 3 recombinations 0.28 eV (22%) too high. In rev-vdW-DF2, 29 differences between them of over 0.2 eV (0.87 on average) were 58% off, and 86% had the right sign. So rev-vdW-DF2 missed our pass mark (0.2 eV and 25%, with differences under 50% off and 85% right in sign). RPBE met it. Trends between faces are barely tested. No measured case had a halogen, a precursor or a large ligand, or was on Mo or a silicide.", "A random 162 steps were searched again on PET-MAD alone, about three times as hard and from another seed. In rev-vdW-DF2 its top was over 0.1 eV lower (about 14% of a typical barrier) in 24, and that much higher in 11. Only 10 of the lower ones were converged saddles that lead to the products, and those were at most 0.5 eV lower.", "As a test of the program alone, VASP made r²SCAN+rVV10 single points on the same structures for 1099 steps of smaller fragments without spin. Its barriers differed from our DFT code's by a mean 0.004 eV (0.6% of their mean size), and by at most 0.03."], "outcome": "The top is a saddle that was converged on DFT's forces, with a negative curvature along its mode. DFT relaxations from its two sides gave the structures before and after it. Those could stop at 0.05 eV/Å, so either may be a shelf and no true minimum.", "top_above_the_reactants_eV": {"rev-vdW-DF2": 1.03, "r²SCAN+rVV10": 1.09, "optB88-vdW": 1.06, "RPBE": 1.12, "range": "0.09 eV, 8% of their mean size (0.06 eV without RPBE)"}, "reaction_energy_eV": {"rev-vdW-DF2": 0.21, "r²SCAN+rVV10": 0.22, "optB88-vdW": 0.19, "RPBE": 0.28, "range": "0.09 eV, 40% of their mean size (0.03 eV without RPBE)", "signs": "agree"}, "rates": {"about": "By transition-state theory, at kT/h over the highest in free energy of the top and the two sides, with no tunnelling, diffusion or count of equivalent paths. Where two fragments meet, a constant is per site, and is to be multiplied by both coverages. The adsorbate's atoms vibrate harmonically on a rigid slab, with imaginary modes and those under 50 cm⁻¹ raised to that, which understates the entropy of what is loosely bound.", "°C": [200, 300, 400], "forward": {"rev-vdW-DF2_zero_point_change_to_the_top_eV": -0.15, "rev-vdW-DF2_prefactor_over_the_top_at_300_°C_per_s": "1.4e+13", "log10_rate_constant_per_s": {"rev-vdW-DF2": [3.7, 5.4, 6.7], "r²SCAN+rVV10": [3.1, 4.9, 6.2], "optB88-vdW": [3.4, 5.2, 6.5], "RPBE": [2.8, 4.7, 6.0], "range": [0.9, 0.7, 0.7], "range_without_RPBE": [0.6, 0.5, 0.5]}}, "backward": {"rev-vdW-DF2_zero_point_change_to_the_top_eV": -0.03, "rev-vdW-DF2_prefactor_over_the_top_at_300_°C_per_s": "8.5e+12", "log10_rate_constant_per_s": {"rev-vdW-DF2": [4.5, 6.0, 7.1], "r²SCAN+rVV10": [4.0, 5.6, 6.7], "optB88-vdW": [4.0, 5.6, 6.7], "RPBE": [4.3, 5.8, 6.9], "range": [0.5, 0.4, 0.4], "range_without_RPBE": [0.5, 0.4, 0.4]}}}, "in_rev-vdW-DF2": {"apart": {"CHC*": "C to 1 Mo and 2 Si (×2)", "C2*": "C to 1 Mo and 2 Si (×2)", "H*": "H to 1 Mo"}, "along_the_path": {"before": {"eV_against_the_top_on_the_structures_mesh": -1.02, "parting_C2–H3_Å": 1.1, "bonded": "C to 1 Mo and 2 Si (×2)"}, "top": {"eV_against_the_top_on_the_structures_mesh": 0.0, "parting_C2–H3_Å": 1.63, "bonded": "C to 1 Mo and 2 Si (×2); H to 1 Mo"}, "after": {"eV_against_the_top_on_the_structures_mesh": -0.66, "parting_C2–H3_Å": 2.9, "bonded": "C to 1 Mo and 2 Si (×2); H to 1 Mo and 1 Si"}}, "at_the_top": {"bonds_to_the_slab_Å": {"C1–Mo(s)": [2.14], "C1–Si(s)": [2.15, 2.16], "C2–Si(s)": [2.04, 2.05], "C2–Mo(s)": [2.06], "H3–Mo(s)": [1.82]}, "own_bonds_Å": {"C1–C2": 1.33}, "bader_charge_e": -1.83, "bader_charges_e": {"C1": -0.71, "C2": -1.02, "H3": -0.1}, "work_function_eV": {"clean": 4.45, "with_it": 4.64}, "d_band_centre_of_the_bonded_atoms_when_clean_eV": -0.11, "largest_move_of_a_slab_atom_Å": 0.17, "wavenumbers_cm-1": "1027i 210 300 398 414 445 539 1415 1536", "structure_Å": "C1 0.00 0.00 1.39; C2 0.26 1.29 1.23; H3 0.42 2.82 1.78; Si(s) 1.51 0.38 -0.10; Si(s) -1.26 0.91 -0.10; Mo(s) -0.31 -1.58 -0.02; Mo(s) 0.56 2.90 -0.03"}}, "run_times": ["a search for a fragment's poses with the learned potential PET-MAD (87 atoms): 145 s on 16 vCPUs (AMD EPYC).", "a search for a step's saddles with the learned potential PET-MAD (87 atoms): 724 s on 16 vCPUs (AMD EPYC).", "rev-vdW-DF2 search for a saddle and its ends in our DFT code, with the learned potential PET-MAD choosing the steps (87 atoms): 319 s on 16 vCPUs (AMD EPYC).", "rev-vdW-DF2 relaxation of a slab in our DFT code (84 atoms): 23 s on 16 vCPUs (AMD EPYC).", "rev-vdW-DF2 single point on a slab in our DFT code, with a search for lower electronic states, 3 runs (84 to 87 atoms): 35 to 899 s each on 16 vCPUs (AMD EPYC, Intel Xeon).", "r²SCAN+rVV10 single point on a slab in our DFT code, with a search for lower electronic states, 2 runs (84 to 87 atoms): 127 to 251 s each on 16 vCPUs (AMD EPYC, Intel Xeon).", "optB88-vdW single point on a slab in our DFT code, with a search for lower electronic states, 2 runs (84 to 87 atoms): 63 to 127 s each on 16 vCPUs (Intel Xeon).", "RPBE single point on a slab in our DFT code, with a search for lower electronic states, 2 runs (84 to 87 atoms): 36 to 101 s each on 16 vCPUs (AMD EPYC, Intel Xeon).", "searches for saddles and their ends with a learned potential, and not DFT (87 atoms): 16 s on one shared H100.", "rev-vdW-DF2 force constants of an adsorbate by finite differences in our DFT code (87 atoms): 409 s on 16 vCPUs (Intel Xeon)."]}